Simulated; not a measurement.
{"formula": "BaAl4S7", "space_group": "Pmn2_1", "property": "point defect", "of": {"defect": "K on Ba's site"}, "method": {"name": "r²SCAN supercell at one k-point, searched from several starting structures in PBEsol, corrected for its size, and set against HSE06's band edges", "program": "VASP 6.6.1, with our DFT code for the band edges and the permittivity, and pydefect 0.10.1 for the correction", "known_error": "Twenty-four acceptors' levels were 0.26 eV from measured ones on average, and mostly too deep, and localised holes were up to 0.8 eV too deep; formation energies were 0.5 eV off for Schottky and Frenkel pairs, nearly all in halides, and a like calculation of neutral oxygen vacancies was 0.8 eV off."}, "notes": ["Charges from +3 to −1 were calculated, in a supercell of 96 atoms whose images lie 12.5 Å apart. There, at one mean-value k-point, away from Γ, VASP relaxed 20 defect structures with PBEsol, and then, with r²SCAN, the best at each charge that the defect held. A relaxation stops, often at its first step in the second functional, once it is predicted to gain under 4 meV more in the first or 8 meV in the second, and that gain is counted. One that runs out of steps may have up to 50 meV left. The size correction (after Kumagai and Oba) uses a static permittivity of 11.4 to 14.5 by axis.", "This K has no valence electron left to give once the defect's charge is −1, so at +3 the further holes are on the host's atoms. Only the nearest neighbours are listed, so longer bonds may be left out. HSE06 often makes so wide a gap too narrow, by a few tenths of an eV or, in the widest, by over 2 eV, so levels may lie further from one edge or both than is given, and one just inside the true gap may be missed. The edges' error also passes into the formation energies of charged states, and of those with a shallow or localised carrier.", "The remaining notes are on the crystal's structure and ground state.", "The gap in r²SCAN is typically 20 to 30% too narrow, by our tests."], "caution": "Some of these results are doubtful; see the notes after them.", "values": {"host_band_gap_eV": 4.15, "stable_charges": [3, 0, -1], "transition_levels": [{"charges": "+3/0", "above_valence_band_eV": null, "below_conduction_band_eV": null}, {"charges": "0/-1", "above_valence_band_eV": 0.88, "below_conduction_band_eV": 3.27, "kind": "hole localised at the defect"}], "formation_energy_with_fermi_level_at_valence_band_top_eV": {"+3": 0.03, "+2": 0.8, "0": 0.83, "-1": 1.71}, "formation_energy_with_fermi_level_in_mid_gap_eV": -0.37, "growth_for_these_energies": {"favours_the_defect": "most", "chemical_potentials_from_elements_at_0_K_eV": {"K": -3.22, "Ba": -5.92}, "in_equilibrium_with": ["elemental S", "solid BaAl₂S₄ (structure by analogy)", "solid K₃Al₁₃S₂₁ (structure by analogy)"]}, "unpaired_electrons": {"+3": 0, "0": 1, "-1": 0}, "capture_of_a_carrier": {"charge_before": 0, "captures": "electron", "zero_phonon_line_eV": 3.27, "relaxation_energy_eV": 0.6, "mean_phonon_energy_meV": 41, "huang_rhys_factor": 14.6, "classical_barrier_to_nonradiative_capture_eV": 2.95, "emission_peak_if_radiative_eV": 2.67, "emission_width_at_300_K_eV": 0.46}}, "structure": {"cell": {"a": 14.908, "b": 6.253, "c": 5.924}, "sites": [["Ba", "2a", 0, 0.1566, 0], ["Al", "4b", 0.1194, 0.6711, 0.4009], ["Al", "4b", 0.2479, 0.1848, 0.4179], ["S", "2a", 0, 0.856, 0.5152], ["S", "4b", 0.1168, 0.3283, 0.5058], ["S", "4b", 0.1193, 0.6939, 0.0232], ["S", "4b", 0.2511, 0.1672, 0.0286]], "relaxed_in": "r²SCAN", "starting_structure": "a measured one from the Crystallography Open Database"}, "ground_state": {"method": "r²SCAN", "program": "our DFT code", "energy_above_hull_meV_per_atom": 0, "magnetic_order": "none"}, "notes_on_the_results": {"notes": ["Aligned by the mean electrostatic potential, HSE06's valence-band top lies 0.46 eV below r²SCAN's, and its conduction-band bottom 0.11 eV above r²SCAN's, whose gap is 3.58 eV with the supercell's settings. Unless it is said below, a deep level stays put while those edges move, so its depth changes by that edge's shift.", "The level (+3/0) isn't settled, since if the localised hole comes out too deep, it comes out too near the valence band. The crossing (+3/−1) doesn't depend on that, and lies 0.42 eV above the valence-band top. At the level (0/−1) the hole is localised on a single S (one with 2 Al, 1 Ba and 1 K neighbours). Its energy is taken from the orbital that it empties, in the distorted cell with that orbital filled, since r²SCAN would spread it out, and moves with the valence-band top from r²SCAN to HSE06.", "At a charge of −1, it has 12 S at 3.42 to 3.82 Å, where Ba had 12 S at 3.40 to 3.80 Å. At a charge of +3, it has 8 S at 3.19 to 3.81 Å, where Ba had 12 S at 3.40 to 3.80 Å (of which 4 S are now 3.91 to 4.49 Å away), and lies 0.9 Å off the site, and one S atom has moved 2.0 Å off its site, and two S have formed a bond of 2.09 Å. At a charge of 0 the defect has the localised hole. 74% of its orbital is on one S. The S's 2 bonds to Al, of 2.22 Å, lengthen by 0.11 Å, its bond to Ba, of 3.41 Å, lengthens by 0.23 Å, and its bond to K, of 3.68 Å, lengthens by 0.52 Å. The S moves 0.26 Å relative to those neighbours.", "At a charge of 0 the defect can capture an electron from the conduction-band bottom, which frees 3.27 eV. The atoms then move, by 4.5 amu^½ Å in mass-weighted distance, and give 0.60 eV to phonons, so the emission peaks at 2.67 eV. Of that relaxation, 0.18 eV is the correction for the cell's size, mostly for the ions' polarisation beyond it. The motion and its forces are only those within the cell. By the forces that set off that motion, the phonons' mean energy is 41 meV, and so the Huang–Rhys factor is 15. That makes the band 0.37 eV wide at half its height in the cold, and 0.46 eV at 300 K. The two states' parabolas cross 2.9 eV up, which is the classical barrier to capture without light. Any error in HSE06's gap passes into these energies. Stiff modes rule the phonons' mean energy, so the Huang–Rhys factor is a lower bound. In our tests in GaN, this method's emission peaks were 0.15 to 0.9 eV too low.", "By this method a hole also traps itself in the perfect crystal, by 0.49 eV, so no more than the rest of its depth binds it to the defect.", "These numbers aren't settled, and are only for information. Counted from the valence-band top, the runs put the level (+3/0) at 0.27 eV.", "With the Fermi level at the valence-band top, the formation energy is 1.76 eV at a charge of +1. By these runs that charge is never stable.", "With the Fermi level less than 2.44 eV below the conduction-band bottom its energy is below zero, so it would form until it had pushed the Fermi level back."]}, "run_times": {"this_property": ["Our DFT code, r²SCAN single point (24 atoms, 18 k-points): 18 s on 4 vCPUs (AMD EPYC).", "Our DFT code, HSE06 single point with band energies (24 atoms, 12 k-points, bands at 3 k-points): 92 s on 16 vCPUs (AMD EPYC).", "Our DFT code, r²SCAN single point with band energies (24 atoms, 36 k-points, bands at 4 k-points): 26 s on 4 vCPUs (AMD EPYC).", "Our DFT code, r²SCAN DFPT Γ-point phonons, permittivity and Born charges with their ground state (24 atoms, 18 k-points, further k-points of its own for the field's response): 72 s on 16 vCPUs (AMD EPYC).", "Our DFT code, r²SCAN DFPT Γ-point phonons with their ground state (24 atoms, 72 k-points): 2.1 min on 16 vCPUs (AMD EPYC).", "pydefect, finite-size charge corrections, 30 runs: 2 to 6 s each on 4 vCPUs (AMD EPYC), summing to 1.8 min.", "Its runs, timed or not, include those on the perfect crystal, and any on an element, but not those behind its hull of competing phases."]}}